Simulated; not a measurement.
{"formula": "Y2Cl3", "space_group": "C2/m", "property": "refractive index and optical absorption", "method": {"name": "r²SCAN+rVV10 by independent particles, moved to HSE06's gap, without excitons, local fields, phonons or spin–orbit coupling", "program": "dft", "known_error": "In our tests on 54 crystals with direct gaps over 1.2 eV, it missed the refractive index measured below the gap by 3% on average, while Abbe numbers were about a quarter too high, and absorption near the edge was often only half the measured."}, "notes": ["The onsets share the error of HSE06's gap. In our tests on 150 semiconductors to which it gave 1 to 4 eV, HSE06 missed the measured gap by 0.3 eV on average, and was up to about 1 eV too narrow in ionic ones.", "Coordinates of k are in the reciprocal axes of the conventional cell."], "caution": "The crystal's structure or ground state is in some doubt; see the notes after the results.", "values": {"refractive_index_at_long_wavelengths": 2.71, "electronic_permittivity": 7.34, "refractive_index_at_589_nm": 2.23, "refractive_index_at_589_nm_by_polarisation": {"at 10° from a": 1.76, "along b": 2.25, "nearly perpendicular to the ab plane": 2.63}, "birefringence_at_long_wavelengths": 0.191, "birefringence_at_589_nm": 0.868, "abbe_number": null, "onset_of_direct_absorption_at_1_per_μm_eV": 1.34, "onset_above_band_gap_eV": 0.12, "onset_of_direct_absorption_at_10_per_μm_eV": 1.42, "direct_absorption_at_589_nm_per_μm": 19, "efficiency_of_an_ideal_solar_cell_0.5_μm_thick_by_direct_absorption_percent": 29.7}, "structure": {"cell": {"a": 15.031, "b": 3.829, "c": 10.038, "beta": 117.7}, "sites": [["Y", "4i", 0.0894, 0, 0.4481], ["Y", "4i", 0.3629, 0, 0.2067], ["Cl", "4i", 0.1581, 0, 0.0111], ["Cl", "4i", 0.2701, 0, 0.3824], ["Cl", "4i", 0.4508, 0, 0.7684]], "relaxed_in": "r²SCAN+rVV10", "starting_structure": "a calculated one from the Materials Project"}, "measured": ["The measured optical gap is 1.14 eV, at room temperature, from optical reflectance, on a pressed powder, taken here to be of the form with space group C2/m (Wan et al., npj Computational Materials, 2018).", "A measured optical gap includes the effect of vibrations, which usually narrow it, by as much as 1 eV in the widest gaps. The exciton's binding lowers it too, and only some calculations include that. It can lie above a calculated one where the gap is indirect or forbidden, or where it is read from a Tauc plot, which depends on the kind of transition that is assumed."], "ground_state": {"method": "r²SCAN+rVV10", "program": "dft", "energy_above_hull_meV_per_atom": 0, "magnetic_order": "none"}, "notes_on_the_results": {"notes": ["Every transition is moved up by 0.34 eV, which makes the least direct gap 1.32 eV, as in HSE06. The band gap in HSE06 is 1.22 eV, and without phonons nothing is absorbed between the two.", "The transition across r²SCAN+rVV10's least direct gap, at a point near k = (0, 0.34, 0), is weak: its Kane energy 2|p|²/m is 0.07 eV, as a mean over polarisations. No transition at that point up to 3.0 eV higher has a mean Kane energy of 1 eV. But absorption is strong just above that gap, so the transition across the least direct gap doesn't describe the edge.", "The polarisations' onsets lie close together: their spread, from where one reaches 1 per μm to where all do, is 0.04 eV.", "Up to 8 eV, the mean ε₂, smoothed, has 5 peaks, of which the lowest in energy and the most prominent are 7.9 at 1.6 eV, 6.7 at 2.0 eV, 4.1 at 3.2 eV and 3.2 at 5.1 eV.", "Light of 589 nm lies above the direct gap, so the index there is the real part of a complex one, which we haven't tested and which can change fast with the wavelength. The mean index doesn't rise from 656 nm to 486, where it is 3.17 and 2.05, so it has no Abbe number.", "Sunlight (AM1.5G) offers 39.0 mA/cm² above the band gap of 1.22 eV, of which a film 500 nm thick on a mirror, with no reflection at its front, absorbs 35.0 by direct transitions. With only the radiative loss of a perfect absorber with that gap, a film's efficiency would be 29.7%.", "The remaining notes are on the crystal's structure and ground state.", "At its size, the gap in r²SCAN+rVV10 is typically 20 to 40% too narrow, by our tests, and can be under half the real one."]}, "run_times": {"this_property": ["HSE06 single point with band energies (10 atoms, 81 k-points, bands at 10 k-points): 34 s on 16 vCPUs (AMD EPYC).", "r²SCAN+rVV10 single point with independent-particle optics, 2 runs (10 atoms, 144 k-points): 34 s (1 k-point for the optics, 36 empty bands) and 7.9 min (67 empty bands) on 4 vCPUs (AMD EPYC).", "Together these used 43 vCPU-minutes."]}}